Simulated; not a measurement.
{"material": "P2₁/m ZrTe₃(001) on Pm-3m NdCd(100)", "family": "joints between two conductors", "design": {"substrate": "NdCd", "film": "ZrTe3", "fit": 1}, "method": "One abrupt interface between two stoichiometric slabs in vacuum, at 0 K, with the film strained to the substrate. Indices are on the axes of each space group's standard setting. Each crystal was relaxed beforehand in r²SCAN+rVV10 in VASP. The learned potential PET-MAD ranked its faces and endings, and with D3 chose the arrangement, and but for magnetic metals and some other magnets set the film's thinning and inner displacements and each slab's far face, which DFT holds as they are. r²SCAN+rVV10 in our DFT code (PAW, 480 eV, dipole correction) relaxed up to 6 Å on each side of the interface, and the same atoms of each slab alone, for up to three pairs of endings. The values are those of the pair with the highest work of separation less the cost of its two cuts, which is the potential's less what the bare slabs gain in DFT.", "check_against_measurements": {"summary": "The works were compared with published values for 30 pairs. The 6 pairs of solid elements, whose values rest on estimated surface energies, were 0.27 J/m² off (root mean square), but the 24 of a metal on a carbide, nitride or boride, mostly measured as liquid drops and then raised by 28% (the median by which the solid metals' calculated surface energies exceed their liquids' measured surface tensions), were 1.3 J/m² too high on average, and their differences hardly beat predicting none (1.15 against 1.26 J/m²). The work functions of 41 faces, nearly all of elements, were 0.31 eV off, and 0.11 eV too low on average. Works between other compounds, and the distance, are unchecked. About a fifth of the library was added after this comparison: most of its magnets, ordered alloys and semimetals, every crystal of over 24 atoms, and those with Pr, Nd or a noble gas.", "properties": {"work of separation": {"bar": "missed, with an error in a change of 1.18 J/m², against a bar of 0.45 and 1.44 for predicting no change", "least_change_taken_as_resolved": "1.45 J/m²"}, "contact potential": {"bar": "missed, with an error in a change of 0.41 eV, against a bar of 0.30 and 0.82 for predicting no change", "least_change_taken_as_resolved": "0.45 eV"}}}, "warnings": ["The 4f electrons of Nd are held in the core, as for a trivalent atom, by pslibrary's PAW files with an added f projector that was set by agreement with VASP.", "Nothing tests how far the two crystals would react in time, or whether this interface could be grown. Other faces, endings or oxygen contents can give very different values."], "substrate": {"formula": "NdCd", "space_group": "Pm-3m", "lattice_lengths_A": [3.823, 3.823, 3.823], "face": "(100)", "cells_in_the_ending": 1, "outer_planes_before_relaxing": "Nd, Cd at 1.9 Å", "on_the_relaxed_bare_face": "each element's outermost atom lies at a depth of 0.0 Å for Nd and 1.8 Å for Cd", "bare_work_function_eV": 2.9}, "film": {"formula": "ZrTe3", "space_group": "P2_1/m", "lattice_lengths_A": [5.916, 3.972, 10.22], "face": "(001)", "cells_in_the_ending": 1, "outer_planes_before_relaxing": "Te₂, Zr at 1.7 Å, Te at 2.9 Å", "on_the_relaxed_bare_face": "each element's outermost atom lies at a depth of 0.0 Å for Te and 1.8 Å for Zr", "note": "The lattice lengths are the unstrained crystal's, and the bare levels the strained film's.", "bare_work_function_eV": 4.89}, "fit": "2 cells of ZrTe₃(001) on 3 of NdCd(100), with [010] along [010], in 43.8 Å² and 56 atoms; the film is strained by −3.1% and −3.8% in the plane and +2.5% along its normal", "values": {"work_of_separation_J_per_m2": 2.09, "shortest_distance_across_A": 3.16, "contact_potential_eV": 1.99}, "standard_errors": {}, "definitions": {"work_of_separation_J_per_m2": "The energy to part the interface into two relaxed slabs, with the film still strained.", "shortest_distance_across_A": "The shortest distance between an atom of the substrate and one of the film.", "contact_potential_eV": "The film's work function less the substrate's, on the bare faces that join."}, "search": ["the learned potential PET-MAD, with D3's dispersion, relaxed 32 placings of 2 pairs of endings, and has a work of separation of 2.07 J/m² for this one", "NdCd ends, before relaxing and in one cell of its face, in Nd, Cd at 1.9 Å", "ZrTe₃ ends, before relaxing and in one cell of its face, in Te₂, Zr at 1.7 Å, Te at 2.9 Å", "the potential has no spin, and was given La in place of Nd"], "other_endings": ["in the same DFT with NdCd ending in Cd, Nd at 1.9 Å, which ranks 1.28 J/m² behind: contact potential +0.86 eV and work of separation 0.82 J/m², with a bare work function of 4.03 eV for NdCd and Te–Cd nearest across (its joined cell's furthest atom, of Cd, moved 0.73 Å)"], "bonding": "shortest distance across 3.16 Å (Te–Nd, the film's atom first); contacts within 1.17 times their covalent radii and 0.7 Å of both atoms' shortest: Te–Nd 27.4 per nm² at 3.16–3.38 Å", "structure": {"cell_A": [[3.823, 0.0, 0.0], [0.0, 11.468, 0.0], [0.0, 0.0, 48.0]], "symbols": "Cd Nd Cd Nd Cd Nd Cd Nd Cd Nd Cd Nd Cd Nd Cd Nd Cd Nd Cd Nd Cd Nd Cd Nd Te Te Zr Te Te Zr Te Te Te Te Zr Te Te Zr Te Te Te Te Zr Te Te Zr Te Te Te Te Zr Te Te Zr Te Te", "substrate_atoms": 24, "positions_from_the_learned_potential_A": [[1.92, 1.9, 7.2], [0.0, 11.46, 9.11], [1.92, 1.91, 11.14], [0.0, 0.0, 13.17], [1.91, 1.91, 15.08], [3.81, 0.08, 17.14], [1.9, 1.9, 19.34], [3.81, 11.24, 21.28], [1.92, 5.73, 7.2], [0.0, 3.82, 9.11], [1.92, 5.73, 11.14], [0.0, 3.82, 13.17], [1.91, 5.73, 15.08], [3.81, 3.73, 17.14], [1.9, 5.7, 18.97], [3.81, 4.05, 21.27], [1.92, 9.55, 7.2], [0.0, 7.64, 9.11], [1.92, 9.56, 11.14], [0.0, 7.65, 13.17], [1.91, 9.56, 15.08], [0.0, 7.64, 17.04], [1.9, 9.58, 18.97], [3.78, 7.64, 20.97], [3.8, 4.65, 40.8], [3.81, 1.83, 40.79], [1.9, 3.24, 39.08], [1.89, 0.37, 37.87], [3.81, 3.24, 36.82], [3.81, 0.37, 35.63], [1.9, 1.79, 33.91], [1.89, 4.74, 33.85], [3.8, 3.29, 30.48], [3.81, 0.49, 30.44], [1.89, 1.91, 28.72], [1.89, 4.78, 27.52], [3.81, 1.91, 26.49], [3.81, 4.84, 25.31], [1.9, 0.53, 23.74], [1.9, 3.29, 23.73], [3.8, 10.38, 40.8], [3.81, 7.56, 40.79], [1.9, 8.98, 39.08], [1.89, 6.11, 37.87], [3.81, 8.98, 36.82], [3.81, 6.11, 35.63], [1.9, 7.53, 33.91], [1.89, 10.47, 33.85], [3.8, 9.02, 30.48], [3.81, 6.22, 30.44], [1.89, 7.64, 28.72], [1.89, 10.5, 27.52], [3.81, 7.64, 26.39], [3.8, 10.44, 25.31], [1.88, 6.14, 23.24], [1.88, 9.14, 23.24]], "relaxed_positions_A": [[1.92, 1.9, 7.2], [0.0, 11.46, 9.11], [1.92, 1.91, 11.14], [0.0, 0.0, 13.17], [1.91, 1.91, 15.08], [3.82, 0.05, 17.03], [1.91, 1.91, 19.06], [3.81, 11.25, 20.96], [1.92, 5.73, 7.2], [0.0, 3.82, 9.11], [1.92, 5.73, 11.14], [0.0, 3.82, 13.17], [1.91, 5.73, 15.08], [3.82, 3.77, 17.03], [1.91, 5.72, 18.76], [3.81, 4.04, 20.96], [1.92, 9.55, 7.2], [0.0, 7.64, 9.11], [1.92, 9.56, 11.14], [0.0, 7.65, 13.17], [1.91, 9.56, 15.08], [-0.0, 7.65, 16.92], [1.91, 9.57, 18.76], [3.82, 7.64, 20.69], [3.81, 4.65, 40.39], [3.82, 1.83, 40.39], [1.9, 3.25, 38.68], [1.9, 0.38, 37.47], [3.81, 3.25, 36.42], [3.81, 0.38, 35.22], [1.9, 1.8, 33.51], [1.9, 4.74, 33.45], [3.81, 3.3, 30.07], [3.82, 0.49, 30.03], [1.9, 1.91, 28.31], [1.9, 4.78, 27.13], [3.81, 1.91, 26.1], [3.81, 4.84, 24.91], [1.9, 0.54, 23.36], [1.9, 3.28, 23.36], [3.81, 10.39, 40.39], [3.82, 7.56, 40.39], [1.9, 8.98, 38.68], [1.9, 6.11, 37.47], [3.81, 8.98, 36.42], [3.81, 6.11, 35.22], [1.9, 7.53, 33.51], [1.9, 10.47, 33.45], [3.81, 9.03, 30.07], [3.82, 6.23, 30.03], [1.9, 7.64, 28.31], [1.9, 10.5, 27.13], [3.81, 7.64, 26.01], [3.81, 10.45, 24.91], [1.9, 6.11, 22.83], [1.9, 9.18, 22.83]], "largest_force_eV_per_A": 0.03}, "run_times": ["structure search with the learned potential PET-MAD and D3 (56 atoms): 92 s on 16 vCPUs (AMD EPYC).", "r²SCAN+rVV10 relaxation of a slab in our DFT code, 3 runs (32 to 56 atoms): 50 to 341 s each on 16 vCPUs (Intel Xeon).", "r²SCAN+rVV10 single point of a slab in our DFT code, 3 runs (32 to 56 atoms): 74 to 412 s each on 16 vCPUs (Intel Xeon).", "r²SCAN+rVV10 relaxation of a slab in our DFT code, 2 runs (24 atoms): 175 to 314 s each on 16 vCPUs (Intel Xeon).", "r²SCAN+rVV10 single point of a slab in our DFT code, 2 runs (24 atoms): 119 to 228 s each on 16 vCPUs (AMD EPYC, Intel Xeon)."]}